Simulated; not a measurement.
{"formula": "Re3B", "space_group": "Cmcm", "property": "relaxed structure and ground state", "method": {"name": "rev-vdW-DF2", "program": "VASP 6.6.1", "in_general": "The crystal is relaxed with density functional theory in VASP, a plane-wave PAW code, using rev-vdW-DF2, a nonlocal van der Waals functional, with spin. DFT starts from a learned potential's guess (PET-MAD or PET-OMat) where that lies near the starting structure, and from the starting structure too where the guess goes far. A few collinear magnetic orders are tried wherever a moment survives, and the relaxation keeps the starting symmetry unless such an order lowers it. All this is at 0 K, for perfectly ordered crystals, without zero-point energy, spin–orbit coupling or a Hubbard U. VASP gives the energies, forces and stresses, and our own optimiser moves the atoms and the cell, with the stress corrected for the finite cutoff.", "caveats": ["This is the usual orthorhombic Re₃B. A monoclinic form has been made under high pressure, of which we have no coordinates."]}, "structure": {"cell": {"a": 2.896, "b": 9.379, "c": 7.311}, "sites": [["Re", "4c", 0, 0.0753, 0.25], ["Re", "8f", 0, 0.3671, 0.065], ["B", "4c", 0, 0.7544, 0.25]], "relaxed_in": "rev-vdW-DF2", "starting_structure": "a measured one from the Crystallography Open Database", "before_relaxation": {"space_group": "Cmcm", "cell": {"a": 2.89, "b": 9.313, "c": 7.258}, "sites": [["Re", "4c", 0, 0.0738, 0.25], ["Re", "8f", 0, 0.3655, 0.062], ["B", "4c", 0, 0.756, 0.25]]}}, "values": {"volume_Å3_per_atom": 12.41, "density_g_per_cm3": 19.05, "formation_energy_eV_per_atom": -0.198, "band_gap_eV": 0.0, "magnetic_order": "none"}, "measured": ["Measured at an unlisted temperature: a = 2.890 Å, b = 9.313 Å and c = 7.258 Å (Acta Chemica Scandinavica, 1960; COD 1511311). The relaxed volume is 1.6% larger. In the measured cell, the relaxed fractional coordinates put every atom within 0.03 Å of its measured place."], "notes_on_the_results": {"notes": ["Relaxed Re₃B: space group Cmcm, 8 atoms in the primitive cell, 12.41 Å³ per atom, 19.05 g/cm³", "Neighbours: Re1 has 2 B at 2.22 Å (82° apart) and 12 Re at 2.77 to 3.05 Å. Re2 has 3 B (2 at 2.25 and 1 at 2.57 Å, the nearest two 80° apart) and 11 Re at 2.67 to 3.05 Å. B has 8 Re (2 at 2.22, 4 at 2.25 and 2 at 2.57 Å).", "Formation energy: −0.198 eV per atom, from hcp Re (space group P6_3/mmc) and α-rhombohedral B (space group R-3m).", "Magnetism: no moments. No lower state came from starting with parallel spins.", "Band gap (rev-vdW-DF2): none, so it is a metal. The density of states at the Fermi level, averaged over about 0.1 eV, is 0.56 per eV per atom."]}, "run_times": {"this_calculation": ["VASP, rev-vdW-DF2 single point, 4 runs (8 atoms): from 40 s (81 k-points, spin-polarised, light settings) to 1.7 min (288 k-points, spin-polarised, light settings) on 16 vCPUs, summing to 5.1 min.", "The learned potential PET-OMat, finite-difference Hessian to precondition DFT's relaxation (8 atoms): 8 s on 4 vCPUs (AMD EPYC).", "VASP, rev-vdW-DF2 relaxation (8 atoms, 192 k-points, 4 steps): 2.5 min on 16 vCPUs (Intel Xeon).", "VASP, rev-vdW-DF2 single point with band energies (8 atoms, 432 k-points, bands at 209 k-points): 2.2 min on 16 vCPUs (Intel Xeon).", "Together these used 2.6 vCPU-hours."]}}